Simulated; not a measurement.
{"formula": "Rb2NaInAs2", "space_group": "Ibam", "property": "refractive index and optical absorption", "method": {"name": "r²SCAN+rVV10 by independent particles, moved to HSE06's gap, without excitons, local fields, phonons or spin–orbit coupling", "program": "dft", "known_error": "In our tests on 54 crystals with direct gaps over 1.2 eV, it missed the refractive index measured below the gap by 3% on average, while Abbe numbers were about a quarter too high, and absorption near the edge was often only half the measured."}, "notes": ["The onsets share the error of HSE06's gap. In our tests on 150 semiconductors to which it gave 1 to 4 eV, HSE06 missed the measured gap by 0.3 eV on average, and was up to about 1 eV too narrow in ionic ones."], "caution": "Some of these results are doubtful; see the notes after them.", "values": {"refractive_index_at_long_wavelengths": 2.67, "electronic_permittivity": 7.11, "refractive_index_at_589_nm": 3.15, "refractive_index_at_589_nm_by_polarisation": {"along a": 3.04, "along b": 3.12, "along c": 3.28}, "birefringence_at_long_wavelengths": 0.152, "birefringence_at_589_nm": 0.234, "abbe_number": null, "onset_of_direct_absorption_at_1_per_μm_eV": 1.53, "onset_above_band_gap_eV": 0.19, "onset_of_direct_absorption_at_10_per_μm_eV": 2.27, "direct_absorption_at_589_nm_per_μm": 5.9, "efficiency_of_an_ideal_solar_cell_0.5_μm_thick_by_direct_absorption_percent": 27.6}, "structure": {"cell": {"a": 6.847, "b": 15.726, "c": 6.816}, "sites": [["Rb", "8j", 0.2345, 0.1748, 0], ["Na", "4a", 0, 0, 0.25], ["In", "4b", 0.5, 0, 0.25], ["As", "8j", 0.2178, 0.4034, 0]], "relaxed_in": "r²SCAN+rVV10", "starting_structure": "a calculated one, made by putting other elements into a structure from the Materials Project or the Crystallography Open Database and relaxing it with the learned potential PET-OMat"}, "ground_state": {"method": "r²SCAN+rVV10", "program": "dft", "energy_above_hull_meV_per_atom": 0, "magnetic_order": "none"}, "notes_on_the_results": {"notes": ["Every transition is moved up by 0.25 eV, which makes the least direct gap 1.40 eV, as in HSE06. The band gap in HSE06 is 1.35 eV, and without phonons nothing is absorbed between the two.", "The transition across r²SCAN+rVV10's least direct gap, at Γ, is allowed: its Kane energy 2|p|²/m is 2.32 eV, as a mean over polarisations (7.0 along a, 0.00 along b and 0.00 along c). Another strong transition lies only 0.14 eV higher, and isn't counted.", "Some polarisation reaches 1 per μm at 1.43 eV, and at 1.71 eV all of them do, a spread of 0.28 eV. By axis, it is first reached at 1.43 eV along a, 1.71 eV along b and 1.56 eV along c.", "Up to 8 eV, the mean ε₂, smoothed by 0.1 eV, has a peak of 13 at 4.1 eV.", "Light of 589 nm lies above the direct gap, so the index there is the real part of a complex one, which we haven't tested and which can change fast with the wavelength. The mean index rises by 0.2044 from 656 to 486 nm, for an Abbe number of 10.5, which doesn't count, since the crystal absorbs at or near those wavelengths.", "Sunlight (AM1.5G) offers 34.9 mA/cm² above the band gap of 1.35 eV, of which a film 500 nm thick on a mirror, with no reflection at its front, absorbs 28.7 by direct transitions. With only the radiative loss of a perfect absorber with that gap, a film's efficiency would be 27.6%.", "Spin–orbit coupling, which is left out, narrows the band gap by 0.05 eV, and may move the onsets by as much.", "The remaining notes are on the crystal's structure and ground state.", "At its size, the gap in r²SCAN+rVV10 is typically 20 to 40% too narrow, by our tests, and can be under half the real one."]}, "run_times": {"this_property": ["HSE06 single point with band energies (12 atoms, 48 k-points, bands at 4 k-points): 38 s on 16 vCPUs (Intel Xeon).", "r²SCAN+rVV10 single point with independent-particle optics (12 atoms, 48 k-points, 135 bands, k·p interpolation between the k-points): 2.2 min on 4 vCPUs (Intel Xeon).", "r²SCAN+rVV10 single point with independent-particle optics (12 atoms, 48 k-points, 1 k-point for the optics, 20 empty bands): 59 s on 4 vCPUs (Intel Xeon).", "Together these used 23 vCPU-minutes."]}}